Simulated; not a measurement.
{"formula": "MnP4", "space_group": "Cc", "property": "point defect", "of": {"defect": "N on P's site", "site": ["P", "4a", 0.2885, 0.0555, 0.5215]}, "method": {"name": "HSE06 supercell at one k-point, with the atoms held where r²SCAN left them after a search in PBEsol, and corrected for its size", "program": "VASP 6.6.1, with our DFT code for the band gap and the permittivities, and pydefect 0.10.1 for the correction", "known_error": "This sort of defect wasn't checked systematically, but donors' levels deeper than 0.1 eV were 0.3 eV from measured ones on average, and anion vacancies' 0.5 eV."}, "notes": ["An electron that might trap itself beside it wasn't sought. Only the nearest neighbours are listed, so longer bonds may be left out."], "caution": "Some of these results are doubtful; see the notes after them.", "structure": {"cell": {"a": 5.096, "b": 10.503, "c": 10.859, "beta": 93.82}, "sites": [["Mn", "4a", 0, 0.1, 0], ["Mn", "4a", 0.2184, 0.2278, 0.2217], ["P", "4a", 0.0186, 0.1156, 0.7875], ["P", "4a", 0.0303, 0.4183, 0.7624], ["P", "4a", 0.1873, 0.4498, 0.9573], ["P", "4a", 0.1951, 0.2467, 0.4405], ["P", "4a", 0.2885, 0.0555, 0.5215], ["P", "4a", 0.3033, 0.2533, 0.021], ["P", "4a", 0.4135, 0.1199, 0.7113], ["P", "4a", 0.425, 0.4276, 0.6966]], "relaxed_in": "r²SCAN", "starting_structure": "a calculated one from the Materials Project"}, "values": {"host_band_gap_eV": 1.72, "stable_charges": null, "transition_levels": [{"charges": "0/-1", "above_valence_band_eV": null, "below_conduction_band_eV": null}]}, "ground_state": {"method": "r²SCAN", "program": "our DFT code", "energy_above_hull_meV_per_atom": 0, "magnetic_order": "none"}, "notes_on_the_results": {"notes": ["Charges from +2 to −2 were calculated, in a supercell of 80 atoms whose images lie 10.2 Å apart. There, at one mean-value k-point, away from Γ, VASP relaxed 18 defect structures with PBEsol, and then, with r²SCAN, the best at each charge that the defect held. A relaxation stops, often at its first step in the second functional, once it is predicted to gain under 4 meV more in the first or 8 meV in the second, and that gain is counted. One that runs out of steps may have up to 50 meV left. The size correction (after Kumagai and Oba) uses a static permittivity of 20 to 23 by axis. Of three sites it is on the one that is lowest at a charge of 0, by 0.16 and 0.39 eV in PBEsol. Its other charges were started only there, and on another site its levels may differ. Of the eight sites that P has, only three were calculated.", "VASP then ran HSE06 on three of the defect's structures and on the perfect cell, with the atoms held. Those are the states that were stable in r²SCAN or might become so, and the hybrid hasn't tested any other charge. The valence-band top is the perfect cell's highest level, moved by r²SCAN's step from its k-point to the true top, and the gap of 1.7 eV is HSE06's by our DFT code.", "As the Fermi level rises through the gap, the defect's charge seems to go from 0 to −1. (0/−1) isn't settled, and came out 0.02 eV above the valence-band top and 1.70 eV below the conduction-band bottom. No positive state was found to be stable in the gap.", "Counting from the valence-band top, the study from r²SCAN's energies, in the same gap, has (0/−1) at 1.22 eV.", "At a charge of 0, it has 3 P at 1.81 to 1.94 Å, where P had 3 P at 2.19 to 2.23 Å and 1 Mn at 2.20 Å (of which 1 Mn is now 2.60 Å away), and lies 0.4 Å off the site. At a charge of −1, with one unpaired electron, it has 3 P at 1.81 to 1.94 Å, where P had 3 P at 2.19 to 2.23 Å and 1 Mn at 2.20 Å (of which 1 Mn is now 2.61 Å away), and lies 0.4 Å off the site.", "At a charge of −1, HSE06 leaves a force of 1.1 eV/Å, net of any in the perfect cell, on an atom, so that state might gain up to some tenths of an eV by relaxing.", "At a charge of −1 the host's own atoms have taken moments in the hybrid, which the runs without spin lack. That can make it far too stable, so these levels and energies can't be trusted.", "Another form of this crystal is 1 meV per atom lower, so this one may be unstable to a distortion that this supercell can't hold.", "The remaining notes are on the crystal's structure and ground state.", "At its size, the gap in r²SCAN is typically 20 to 40% too narrow, by our tests, and can be under half the real one."]}, "run_times": {"this_property": ["Our DFT code, r²SCAN single point (20 atoms, 40 k-points): 15 s on 4 vCPUs (Intel Xeon 6975P-C).", "Our DFT code, HSE06 single point with band energies (20 atoms, 75 k-points, bands at 4 k-points): 14 min on 16 vCPUs (Intel Xeon).", "Our DFT code, r²SCAN single point with band energies (20 atoms, 75 k-points, bands at 4 k-points): 18 s on 4 vCPUs (Intel Xeon 6975P-C).", "Our DFT code, r²SCAN DFPT Γ-point phonons, permittivity and Born charges with their ground state (20 atoms, 144 k-points, further k-points of its own for the field's response): 8 s on one H100 GPU.", "pydefect, finite-size charge corrections, 17 runs: 2 to 4 s each on 4 vCPUs (AMD EPYC), summing to 42 s.", "Its runs, timed or not, include those on the perfect crystal, and the semilocal search for the defect's structures."]}}